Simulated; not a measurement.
{"formula": "Co3TeO6", "space_group": "C2/c", "property": "effective masses", "method": {"name": "r²SCAN+U without spin–orbit coupling or phonons, as the bare bands' conductivity masses, averaged over each edge's carriers at 300 K", "program": "The DFT code and BoltzTraP2 26.3.1"}, "notes": ["A carrier's mass is the harmonic mean over directions.", "The distance to the next band is the least at one k-point, among the states within 0.1 eV of the edge.", "The moments are held in their order, which a real crystal may have lost at 300 K. Another order, even of nearly the same energy, can halve or double a heavy mass.", "These masses can depend strongly on the U, and with the same U two codes differed by a quarter in one of our tests. Real carriers in such a crystal may hop as small polarons, which are left out.", "Coordinates of k are in the reciprocal axes of the conventional cell.", "The remaining notes are on the crystal's structure and ground state.", "In our tests on oxides, the gap in r²SCAN with a U missed measured ones by 0.5 eV on average, and was about as often too wide as too narrow.", "r²SCAN+U can choose the wrong magnetic order, or give one to a crystal that really has none."], "caution": "Some of these results are doubtful; see the notes after them.", "structure": {"cell": {"a": 14.821, "b": 8.857, "c": 10.382, "beta": 95.03}, "sites": [["Co", "4e", 0, 0.1893, 0.25], ["Co", "8f", 0.0247, 0.3456, 0.5379], ["Co", "8f", 0.1398, 0.1446, 0.7687], ["Co", "8f", 0.1637, 0.2929, 0.0544], ["Co", "8f", 0.2038, 0.1381, 0.4261], ["Te", "4a", 0, 0, 0], ["Te", "8f", 0.1617, 0.4996, 0.3006], ["O", "8f", 0.0705, 0.015, 0.1627], ["O", "8f", 0.0728, 0.1602, 0.9336], ["O", "8f", 0.0728, 0.1646, 0.4386], ["O", "8f", 0.0808, 0.486, 0.9377], ["O", "8f", 0.0936, 0.346, 0.2027], ["O", "8f", 0.1038, 0.3422, 0.6968], ["O", "8f", 0.2271, 0.338, 0.8901], ["O", "8f", 0.2372, 0.3506, 0.3955], ["O", "8f", 0.2493, 0.4733, 0.1698]], "relaxed_in": "r²SCAN+U (U = 2.3 eV on Co)", "starting_structure": "a measured one from the Crystallography Open Database"}, "values": {"electron_mass_mₑ": 0.41, "electron_masses_by_direction_mₑ": {"along b": 0.38, "at 14° from the normal to the ab plane": 0.4, "at 14° from a": 0.44}, "electron_density_of_states_mass_mₑ": 0.4, "effective_density_of_conduction_states_at_300_K_per_cm3": 6.2e+18, "conduction_bottom_at": "Γ", "distance_to_the_next_conduction_band_of_its_spin_eV": 0.96, "hole_mass_mₑ": 11, "hole_masses_by_direction_mₑ": {"normal to the bc plane": 7.0, "along b": 10, "along c": 27}, "hole_density_of_states_mass_mₑ": 7.9, "effective_density_of_valence_states_at_300_K_per_cm3": 5.6e+20, "valence_top_at": "zone-boundary point k = (0, 0, 0.5)", "distance_to_the_next_valence_band_of_its_spin_eV": 0.0}, "ground_state": {"method": "r²SCAN+U", "program": "dft", "energy_above_hull_meV_per_atom": 0, "magnetic_order": "antiferromagnetic"}, "notes_on_the_results": {"notes": ["The valence band comes within 0.02 eV of its top at Γ too."], "on_the_method": {"known_error": "We have no test on magnets or on bands as narrow as its holes', whose masses depend strongly on the functional and the U, and whose real carriers often hop as small polarons."}}, "run_times": {"this_property": ["r²SCAN+U single point with band energies, 8 runs (60 atoms, 60 k-points, spin-polarised): from 96 s (bands at 28 k-points) to 10 min (bands at 160 k-points) on 16 vCPUs (AMD EPYC), summing to 55 min.", "BoltzTraP2, band interpolation and Boltzmann transport (60 atoms, 26 bands, 326 irreducible k-points): 21 s on 4 vCPUs (AMD EPYC).", "Together these used 15 vCPU-hours."]}}